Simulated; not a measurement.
{"formula": "Mg2CoNb2O8", "space_group": "C2/c", "property": "shifts of the vibrations at Γ with pressure", "method": {"name": "harmonic modes at Γ, from force constants by displacements in r²SCAN+U, in cells with 2% less and more volume, with the shape and atoms relaxed, in the same magnetic order", "program": "The DFT code, with our own scripts for the modes and their slopes", "known_error": "We haven't tested a magnet's slopes against measurement, but in 14 insulators without moments, half of 62 measured slopes, all under 10 cm⁻¹ per GPa, were met within 0.4."}, "notes": ["A Grüneisen parameter is −d ln ν/d ln V, and a slope is that times the frequency over the bulk modulus, both at zero pressure and 0 K.", "In our tests, two codes' Grüneisen parameters differed by up to 0.15 for lines above 170 cm⁻¹, and mostly by up to 0.4 for those from 90 to 150, and none under 90 was compared. For a line near 90 cm⁻¹ that pressure softens fast, they were −5.9 and −4.4.", "Polar modes are taken at their transverse frequencies.", "The cell's angles change too, so the axes' changes needn't add up to the volume's.", "The remaining notes are on the crystal's structure and ground state.", "In our tests on oxides, the gap in r²SCAN with a U missed measured ones by 0.5 eV on average, and was about as often too wide as too narrow.", "r²SCAN+U can choose the wrong magnetic order, or give one to a crystal that really has none."], "caution": "The crystal's structure or ground state is in some doubt; see the notes after the results.", "structure": {"cell": {"a": 18.871, "b": 5.949, "c": 5.132, "beta": 90.56}, "sites": [["Mg", "8f", 0.2292, 0.1405, 0.253], ["Co", "4e", 0, 0.1486, 0.25], ["Nb", "8f", 0.1151, 0.3306, 0.7557], ["O", "8f", 0.0584, 0.1243, 0.9127], ["O", "8f", 0.0703, 0.3898, 0.4186], ["O", "8f", 0.1873, 0.3959, 0.042], ["O", "8f", 0.1904, 0.1453, 0.6146]], "relaxed_in": "r²SCAN+U (U = 2.3 eV on Co)", "starting_structure": "a calculated one from the Materials Project"}, "values": {"highest_mode_slope_cm-1_per_GPa": 3.7, "highest_mode_gruneisen_parameter": 0.65, "least_gruneisen_parameter_of_modes_from_50_cm-1": 0.15, "modes": [{"frequency_cm-1": 105, "symmetry": "Au", "allowed_in": "infrared", "gruneisen_parameter": 2.9, "slope_cm-1_per_GPa": 2.0, "kinetic_energy_and_motion": "Nb 48%, Mg 26%"}, {"frequency_cm-1": 106, "symmetry": "Ag", "allowed_in": "Raman", "gruneisen_parameter": 1.1, "slope_cm-1_per_GPa": 0.8, "kinetic_energy_and_motion": "Nb 72%, O 21%"}, {"frequency_cm-1": 109, "symmetry": "Bg", "allowed_in": "Raman", "gruneisen_parameter": 2.0, "slope_cm-1_per_GPa": 1.5, "kinetic_energy_and_motion": "Nb 65%, O 28%"}, {"frequency_cm-1": 127, "symmetry": "Bu", "allowed_in": "infrared", "gruneisen_parameter": 0.4, "slope_cm-1_per_GPa": 0.3, "kinetic_energy_and_motion": "O 39%, Co 27%, Mg 20%"}, {"frequency_cm-1": 147, "symmetry": "Bg", "allowed_in": "Raman", "gruneisen_parameter": 1.0, "slope_cm-1_per_GPa": 1.0, "kinetic_energy_and_motion": "Nb 65%, O 20%"}, {"frequency_cm-1": 150, "symmetry": "Bg", "allowed_in": "Raman", "gruneisen_parameter": 2.8, "slope_cm-1_per_GPa": 2.8, "kinetic_energy_and_motion": "Co 91%"}, {"frequency_cm-1": 152, "symmetry": "Ag", "allowed_in": "Raman", "gruneisen_parameter": 1.1, "slope_cm-1_per_GPa": 1.1, "kinetic_energy_and_motion": "Co 42%, Nb 39%, O 16%"}, {"frequency_cm-1": 167, "symmetry": "Au", "allowed_in": "infrared", "gruneisen_parameter": 1.3, "slope_cm-1_per_GPa": 1.4, "kinetic_energy_and_motion": "O 46%, Mg 24%, Co 17%"}, {"frequency_cm-1": 179, "symmetry": "Bu", "allowed_in": "infrared", "gruneisen_parameter": 3.3, "slope_cm-1_per_GPa": 3.9, "kinetic_energy_and_motion": "Co 47%, Nb 30%, O 22%"}, {"frequency_cm-1": 187, "symmetry": "Bu", "allowed_in": "infrared", "gruneisen_parameter": 0.8, "slope_cm-1_per_GPa": 1.0, "kinetic_energy_and_motion": "O 34%, Co 30%, Nb 24%"}, {"frequency_cm-1": 197, "symmetry": "Ag", "allowed_in": "Raman", "gruneisen_parameter": 0.95, "slope_cm-1_per_GPa": 1.2, "kinetic_energy_and_motion": "Mg 41%, Nb 28%, O 22%"}, {"frequency_cm-1": 197, "symmetry": "Bg", "allowed_in": "Raman", "gruneisen_parameter": 0.65, "slope_cm-1_per_GPa": 0.8, "kinetic_energy_and_motion": "O 62%, Nb 17%"}, {"frequency_cm-1": 200, "symmetry": "Bu", "allowed_in": "infrared", "gruneisen_parameter": 0.28, "slope_cm-1_per_GPa": 0.4, "kinetic_energy_and_motion": "O 34%, Nb 33%, Mg 18%"}, {"frequency_cm-1": 204, "symmetry": "Bg", "allowed_in": "Raman", "gruneisen_parameter": 1.11, "slope_cm-1_per_GPa": 1.5, "kinetic_energy_and_motion": "Co 38%, Nb 29%, O 18%"}, {"frequency_cm-1": 213, "symmetry": "Ag", "allowed_in": "Raman", "gruneisen_parameter": 1.21, "slope_cm-1_per_GPa": 1.7, "kinetic_energy_and_motion": "Mg 37%, Nb 31%, O 26%"}, {"frequency_cm-1": 219, "symmetry": "Au", "allowed_in": "infrared", "gruneisen_parameter": 2.02, "slope_cm-1_per_GPa": 2.9, "kinetic_energy_and_motion": "Co 46%, Nb 28%, O 23%"}, {"frequency_cm-1": 223, "symmetry": "Ag", "allowed_in": "Raman", "gruneisen_parameter": 2.67, "slope_cm-1_per_GPa": 4.0, "kinetic_energy_and_motion": "Co 35%, Nb 35%, O 26%"}, {"frequency_cm-1": 236, "symmetry": "Au", "allowed_in": "infrared", "gruneisen_parameter": 1.22, "slope_cm-1_per_GPa": 1.9, "kinetic_energy_and_motion": "Mg 47%, O 29%, Nb 23%"}, {"frequency_cm-1": 238, "symmetry": "Bu", "allowed_in": "infrared", "gruneisen_parameter": 1.28, "slope_cm-1_per_GPa": 2.0, "kinetic_energy_and_motion": "O 63%"}, {"frequency_cm-1": 245, "symmetry": "Bg", "allowed_in": "Raman", "gruneisen_parameter": 0.65, "slope_cm-1_per_GPa": 1.1, "kinetic_energy_and_motion": "O 53%, Mg 29%"}, {"frequency_cm-1": 253, "symmetry": "Bu", "allowed_in": "infrared", "gruneisen_parameter": 0.17, "slope_cm-1_per_GPa": 0.3, "kinetic_energy_and_motion": "O 72%"}, {"frequency_cm-1": 253, "symmetry": "Au", "allowed_in": "infrared", "gruneisen_parameter": 0.9, "slope_cm-1_per_GPa": 1.5, "kinetic_energy_and_motion": "O 68%, Nb 16%, Mg 15%"}, {"frequency_cm-1": 263, "symmetry": "Ag", "allowed_in": "Raman", "gruneisen_parameter": 0.56, "slope_cm-1_per_GPa": 1.0, "kinetic_energy_and_motion": "O 82%"}, {"frequency_cm-1": 268, "symmetry": "Au", "allowed_in": "infrared", "gruneisen_parameter": 1.41, "slope_cm-1_per_GPa": 2.5, "kinetic_energy_and_motion": "Nb 54%, O 24%, Mg 15%"}, {"frequency_cm-1": 272, "symmetry": "Bg", "allowed_in": "Raman", "gruneisen_parameter": 1.83, "slope_cm-1_per_GPa": 3.3, "kinetic_energy_and_motion": "Co 31%, Nb 29%, O 25%"}, {"frequency_cm-1": 279, "symmetry": "Bu", "allowed_in": "infrared", "gruneisen_parameter": 1.04, "slope_cm-1_per_GPa": 1.9, "kinetic_energy_and_motion": "O 60%, Mg 23%"}, {"frequency_cm-1": 285, "symmetry": "Bg", "allowed_in": "Raman", "gruneisen_parameter": 0.66, "slope_cm-1_per_GPa": 1.2, "kinetic_energy_and_motion": "O 76%"}, {"frequency_cm-1": 287, "symmetry": "Ag", "allowed_in": "Raman", "gruneisen_parameter": 1.02, "slope_cm-1_per_GPa": 1.9, "kinetic_energy_and_motion": "Mg 47%, O 44%"}, {"frequency_cm-1": 293, "symmetry": "Ag", "allowed_in": "Raman", "gruneisen_parameter": 1.22, "slope_cm-1_per_GPa": 2.4, "kinetic_energy_and_motion": "O 84%"}, {"frequency_cm-1": 298, "symmetry": "Au", "allowed_in": "infrared", "gruneisen_parameter": 0.15, "slope_cm-1_per_GPa": 0.3, "kinetic_energy_and_motion": "O 93%"}, {"frequency_cm-1": 316, "symmetry": "Bu", "allowed_in": "infrared", "gruneisen_parameter": 1.09, "slope_cm-1_per_GPa": 2.3, "kinetic_energy_and_motion": "O 69%, Mg 26%"}, {"frequency_cm-1": 327, "symmetry": "Au", "allowed_in": "infrared", "gruneisen_parameter": 0.92, "slope_cm-1_per_GPa": 2.0, "kinetic_energy_and_motion": "Mg 44%, O 43%"}, {"frequency_cm-1": 328, "symmetry": "Ag", "allowed_in": "Raman", "gruneisen_parameter": 1.12, "slope_cm-1_per_GPa": 2.4, "kinetic_energy_and_motion": "O 83%"}, {"frequency_cm-1": 339, "symmetry": "Ag", "allowed_in": "Raman", "gruneisen_parameter": 0.7, "slope_cm-1_per_GPa": 1.6, "kinetic_energy_and_motion": "O 73%, Mg 19%"}, {"frequency_cm-1": 339, "symmetry": "Au", "allowed_in": "infrared", "gruneisen_parameter": 1.36, "slope_cm-1_per_GPa": 3.0, "kinetic_energy_and_motion": "O 61%, Mg 30%"}, {"frequency_cm-1": 340, "symmetry": "Bg", "allowed_in": "Raman", "gruneisen_parameter": 1.0, "slope_cm-1_per_GPa": 2.2, "kinetic_energy_and_motion": "O 66%, Mg 20%"}, {"frequency_cm-1": 344, "symmetry": "Bu", "allowed_in": "infrared", "gruneisen_parameter": 1.75, "slope_cm-1_per_GPa": 4.0, "kinetic_energy_and_motion": "O 72%, Co 17%"}, {"frequency_cm-1": 350, "symmetry": "Bg", "allowed_in": "Raman", "gruneisen_parameter": 1.49, "slope_cm-1_per_GPa": 3.5, "kinetic_energy_and_motion": "O 80%"}, {"frequency_cm-1": 359, "symmetry": "Ag", "allowed_in": "Raman", "gruneisen_parameter": 1.1, "slope_cm-1_per_GPa": 2.6, "kinetic_energy_and_motion": "Mg 71%, O 24%"}, {"frequency_cm-1": 373, "symmetry": "Bg", "allowed_in": "Raman", "gruneisen_parameter": 1.0, "slope_cm-1_per_GPa": 2.5, "kinetic_energy_and_motion": "O 65%, Mg 23%"}, {"frequency_cm-1": 377, "symmetry": "Au", "allowed_in": "infrared", "gruneisen_parameter": 1.19, "slope_cm-1_per_GPa": 3.0, "kinetic_energy_and_motion": "O 61%, Mg 38%"}, {"frequency_cm-1": 385, "symmetry": "Bu", "allowed_in": "infrared", "gruneisen_parameter": 0.78, "slope_cm-1_per_GPa": 2.0, "kinetic_energy_and_motion": "O 49%, Mg 31%, Nb 19%"}, {"frequency_cm-1": 401, "symmetry": "Au", "allowed_in": "infrared", "gruneisen_parameter": 1.19, "slope_cm-1_per_GPa": 3.2, "kinetic_energy_and_motion": "O 81%"}, {"frequency_cm-1": 415, "symmetry": "Bg", "allowed_in": "Raman", "gruneisen_parameter": 1.1, "slope_cm-1_per_GPa": 3.0, "kinetic_energy_and_motion": "O 52%, Mg 43%"}, {"frequency_cm-1": 420, "symmetry": "Ag", "allowed_in": "Raman", "gruneisen_parameter": 0.76, "slope_cm-1_per_GPa": 2.1, "kinetic_energy_and_motion": "O 95%"}, {"frequency_cm-1": 421, "symmetry": "Ag", "allowed_in": "Raman", "gruneisen_parameter": 1.44, "slope_cm-1_per_GPa": 4.0, "kinetic_energy_and_motion": "O 73%, Mg 21%"}, {"frequency_cm-1": 435, "symmetry": "Bu", "allowed_in": "infrared", "gruneisen_parameter": 1.24, "slope_cm-1_per_GPa": 3.6, "kinetic_energy_and_motion": "O 71%, Mg 24%"}, {"frequency_cm-1": 440, "symmetry": "Au", "allowed_in": "infrared", "gruneisen_parameter": 1.34, "slope_cm-1_per_GPa": 3.9, "kinetic_energy_and_motion": "O 92%"}, {"frequency_cm-1": 456, "symmetry": "Bg", "allowed_in": "Raman", "gruneisen_parameter": 1.29, "slope_cm-1_per_GPa": 3.9, "kinetic_energy_and_motion": "O 57%, Mg 40%"}, {"frequency_cm-1": 476, "symmetry": "Bu", "allowed_in": "infrared", "gruneisen_parameter": 1.39, "slope_cm-1_per_GPa": 4.4, "kinetic_energy_and_motion": "O 65%, Mg 25%"}, {"frequency_cm-1": 476, "symmetry": "Bg", "allowed_in": "Raman", "gruneisen_parameter": 1.46, "slope_cm-1_per_GPa": 4.6, "kinetic_energy_and_motion": "O 58%, Mg 34%"}, {"frequency_cm-1": 481, "symmetry": "Ag", "allowed_in": "Raman", "gruneisen_parameter": 1.5, "slope_cm-1_per_GPa": 4.8, "kinetic_energy_and_motion": "O 96%; stretches Nb–O"}, {"frequency_cm-1": 488, "symmetry": "Au", "allowed_in": "infrared", "gruneisen_parameter": 1.66, "slope_cm-1_per_GPa": 5.4, "kinetic_energy_and_motion": "O 71%, Mg 28%"}, {"frequency_cm-1": 492, "symmetry": "Bg", "allowed_in": "Raman", "gruneisen_parameter": 0.99, "slope_cm-1_per_GPa": 3.2, "kinetic_energy_and_motion": "O 91%"}, {"frequency_cm-1": 492, "symmetry": "Bu", "allowed_in": "infrared", "gruneisen_parameter": 1.12, "slope_cm-1_per_GPa": 3.6, "kinetic_energy_and_motion": "O 92%; stretches Nb–O"}, {"frequency_cm-1": 496, "symmetry": "Bu", "allowed_in": "infrared", "gruneisen_parameter": 1.37, "slope_cm-1_per_GPa": 4.5, "kinetic_energy_and_motion": "Mg 51%, O 48%"}, {"frequency_cm-1": 528, "symmetry": "Ag", "allowed_in": "Raman", "gruneisen_parameter": 1.17, "slope_cm-1_per_GPa": 4.1, "kinetic_energy_and_motion": "O 85%; stretches Nb–O"}, {"frequency_cm-1": 531, "symmetry": "Au", "allowed_in": "infrared", "gruneisen_parameter": 1.02, "slope_cm-1_per_GPa": 3.6, "kinetic_energy_and_motion": "O 97%; stretches Nb–O"}, {"frequency_cm-1": 534, "symmetry": "Bg", "allowed_in": "Raman", "gruneisen_parameter": 1.38, "slope_cm-1_per_GPa": 4.9, "kinetic_energy_and_motion": "O 76%, Mg 21%"}, {"frequency_cm-1": 537, "symmetry": "Bu", "allowed_in": "infrared", "gruneisen_parameter": 0.98, "slope_cm-1_per_GPa": 3.5, "kinetic_energy_and_motion": "O 81%"}, {"frequency_cm-1": 538, "symmetry": "Ag", "allowed_in": "Raman", "gruneisen_parameter": 1.39, "slope_cm-1_per_GPa": 5.0, "kinetic_energy_and_motion": "O 83%, Mg 16%"}, {"frequency_cm-1": 582, "symmetry": "Bg", "allowed_in": "Raman", "gruneisen_parameter": 1.05, "slope_cm-1_per_GPa": 4.1, "kinetic_energy_and_motion": "O 89%; stretches Nb–O"}, {"frequency_cm-1": 586, "symmetry": "Au", "allowed_in": "infrared", "gruneisen_parameter": 1.34, "slope_cm-1_per_GPa": 5.2, "kinetic_energy_and_motion": "O 92%; stretches Nb–O"}, {"frequency_cm-1": 590, "symmetry": "Bg", "allowed_in": "Raman", "gruneisen_parameter": 0.93, "slope_cm-1_per_GPa": 3.6, "kinetic_energy_and_motion": "O 94%; stretches Nb–O"}, {"frequency_cm-1": 593, "symmetry": "Bu", "allowed_in": "infrared", "gruneisen_parameter": 0.87, "slope_cm-1_per_GPa": 3.4, "kinetic_energy_and_motion": "O 86%; stretches Nb–O"}, {"frequency_cm-1": 594, "symmetry": "Ag", "allowed_in": "Raman", "gruneisen_parameter": 1.05, "slope_cm-1_per_GPa": 4.1, "kinetic_energy_and_motion": "O 90%; stretches Nb–O"}, {"frequency_cm-1": 602, "symmetry": "Au", "allowed_in": "infrared", "gruneisen_parameter": 1.14, "slope_cm-1_per_GPa": 4.5, "kinetic_energy_and_motion": "O 93%; stretches Nb–O"}, {"frequency_cm-1": 668, "symmetry": "Bu", "allowed_in": "infrared", "gruneisen_parameter": 1.1, "slope_cm-1_per_GPa": 4.9, "kinetic_energy_and_motion": "O 91%; stretches Nb–O"}, {"frequency_cm-1": 670, "symmetry": "Au", "allowed_in": "infrared", "gruneisen_parameter": 1.07, "slope_cm-1_per_GPa": 4.7, "kinetic_energy_and_motion": "O 85%; stretches Nb–O"}, {"frequency_cm-1": 694, "symmetry": "Bg", "allowed_in": "Raman", "gruneisen_parameter": 1.01, "slope_cm-1_per_GPa": 4.6, "kinetic_energy_and_motion": "O 89%; stretches Nb–O"}, {"frequency_cm-1": 769, "symmetry": "Ag", "allowed_in": "Raman", "gruneisen_parameter": 0.9, "slope_cm-1_per_GPa": 4.6, "kinetic_energy_and_motion": "O 90%; stretches Nb–O"}, {"frequency_cm-1": 780, "symmetry": "Au", "allowed_in": "infrared", "gruneisen_parameter": 0.75, "slope_cm-1_per_GPa": 3.9, "kinetic_energy_and_motion": "O 97%; stretches Nb–O"}, {"frequency_cm-1": 800, "symmetry": "Bg", "allowed_in": "Raman", "gruneisen_parameter": 0.81, "slope_cm-1_per_GPa": 4.3, "kinetic_energy_and_motion": "O 96%; stretches Nb–O"}, {"frequency_cm-1": 809, "symmetry": "Bu", "allowed_in": "infrared", "gruneisen_parameter": 0.72, "slope_cm-1_per_GPa": 3.9, "kinetic_energy_and_motion": "O 89%; stretches Nb–O"}, {"frequency_cm-1": 857, "symmetry": "Ag", "allowed_in": "Raman", "gruneisen_parameter": 0.65, "slope_cm-1_per_GPa": 3.7, "kinetic_energy_and_motion": "O 87%; stretches Nb–O"}], "bulk_modulus_GPa": 151, "percent_change_of_axes_for_1_percent_of_volume": {"a": 0.38, "b": 0.32, "c": 0.29}}, "ground_state": {"method": "r²SCAN+U", "program": "dft", "energy_above_hull_meV_per_atom": 15, "magnetic_order": "ferromagnetic", "kind_of_order_is_decided_in_this_method": false}, "notes_on_the_results": {"notes": ["A separate calculation of its harmonic spectrum, by frozen waves, found no imaginary mode at its own wavevectors.", "The remaining notes are on the crystal's structure and ground state.", "The magnetic order is undecided, since the lowest states are too close to rank with confidence.", "The gap depends on the order: in r²SCAN+U and on the same k-points, another state, with opposed spins and no net moment, has a gap that is 0.09 eV wider."]}, "run_times": {"this_property": ["r²SCAN+U relaxation in a fixed cell, 7 runs (26 atoms, 128 k-points, spin-polarised): from 34 s (2 steps) to 1.8 min (6 steps) on 16 vCPUs (AMD EPYC), summing to 8.4 min.", "r²SCAN+U finite-difference Γ-point phonons with their ground state, 3 runs (26 atoms, 36 k-points, spin-polarised): 11 to 36 min each on 16 vCPUs (Intel Xeon), summing to 69 min.", "Together these used 21 vCPU-hours."]}}